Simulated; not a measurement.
{"step": "SiClF3* → SiF3* + Cl*", "face": "C54-TiSi₂(111)", "about": "Part of a network of reactions for the thermal atomic layer deposition of TiSi2 on itself. The slab was cut from the crystal at rev-vdW-DF2's lattice (a = 4.805, b = 8.267, c = 8.541 Å), and is 6.9 Å thick, with its lowest 42% of atoms held and Si outermost. In rev-vdW-DF2 it had the lowest surface energy of 26 endings of 9 low-index faces that aren't polar, each in its smallest cell, at chemical potentials midway between those of the film's equilibria with its two neighbouring solids. In rev-vdW-DF2's tests of this slab with Cl, CO and an adatom, a finer k-mesh than the energies' moved an energy of adsorption by up to 0.01 eV (1.1%), a wider cell (where the site was the same) by 0.006 eV (0.5%), and more held layers by 0.04 eV (3.5%), where the percentages are of those energies' mean size. The film is taken to be this form of the crystal, though it may grow in another, or be amorphous.", "method": "Plane-wave PAW DFT in our DFT code. rev-vdW-DF2 made the structures and vibrations, from starts that learned potentials proposed, and r²SCAN+rVV10, optB88-vdW and RPBE are single points on those structures. optB88-vdW is close kin to rev-vdW-DF2, so their agreement shows little, and RPBE has no dispersion, so it binds large fragments too weakly. A star marks what is adsorbed. Each fragment is alone in its cell on a clean face, where a film that grows is crowded and rough. Energies are electronic, with no zero-point energy unless they say so. The slab is Ti24Si48, with its lowest 30 atoms held, in a cell of 1.36 nm² by 25 Å, with a dipole correction. Its k-mesh is 2×2 shifted for structures and 3×3 for energies, which are extrapolated from a Gaussian smearing of 0.2 eV. Each energy had a search for lower electronic states. rev-vdW-DF2's also tested for a magnet, and the other methods have spin only where it found one. Wavenumbers are with the slab held still, so by the reduced mass the stretch of a bond to one of its atoms is too low, by up to about half where that atom is much the lighter. Reactants and products are each at their lowest found, and apart, from runs that aren't among those timed here. For a metal complex that any cycle doses, a whole silane, H2, O2, O3 and N2O, that is only among the forms in which it lands from the gas. Free molecules and solids were relaxed in rev-vdW-DF2 too, in cells and meshes of their own, and each method has one cutoff for them and the slab. Atoms count as bonded within 1.22 times the sum of their covalent radii plus 0.1 Å, and hollows of different stacking aren't told apart.", "search": "The learned potential PET-MAD began 18 scans and 40 guesses with the bonds half made, and refined the lowest, which it also tried at 24 other places. Another learned potential climbed from 32 copies of the lowest tops. DFT tried 4 of the lowest paths, and a lower one may exist. Moves between sites and conformers are taken to be faster than the step. One calculator jumped between all these structures, which is the likely cause of any warning on its trajectory's energy.", "known_errors": ["Against 15 barriers of small molecules on Ru, Rh, Ir and NiAl, derived from measurements (three are those of functionals that match molecular beams, one of them RPBE), the mean absolute error was 0.41 eV (46% of the mean size) in rev-vdW-DF2, 0.50 (55%) in r²SCAN+rVV10, 0.35 (39%) in optB88-vdW and 0.16 (18%) in RPBE. On average rev-vdW-DF2 put the 7 from the gas 0.56 eV (77%) too low, the 5 splittings on the surface 0.29 eV (31%) too low and the 3 recombinations 0.28 eV (22%) too high. In rev-vdW-DF2, 29 differences between them of over 0.2 eV (0.87 on average) were 58% off, and 86% had the right sign. So rev-vdW-DF2 missed our pass mark (0.2 eV and 25%, with differences under 50% off and 85% right in sign). RPBE met it. Trends between faces are barely tested. No measured case had a halogen, a precursor or a large ligand, or was on Mo or a silicide.", "A random 162 steps were searched again on PET-MAD alone, about three times as hard and from another seed. In rev-vdW-DF2 its top was over 0.1 eV lower (about 14% of a typical barrier) in 24, and that much higher in 11. Only 10 of the lower ones were converged saddles that lead to the products, and those were at most 0.5 eV lower.", "As a test of the program alone, VASP made r²SCAN+rVV10 single points on the same structures for 1099 steps of smaller fragments without spin. Its barriers differed from our DFT code's by a mean 0.004 eV (0.6% of their mean size), and by at most 0.03."], "outcome": "The top is a saddle that was converged on DFT's forces, with a negative curvature along its mode. DFT relaxations from its two sides gave the structures before and after it. Those could stop at 0.05 eV/Å, so either may be a shelf and no true minimum.", "top_above_the_reactants_eV": {"rev-vdW-DF2": 0.68, "r²SCAN+rVV10": 0.81, "optB88-vdW": 0.73, "RPBE": 0.95, "range": "0.27 eV, 34% of their mean size (0.13 eV without RPBE)"}, "top_above_the_free_molecule_eV": {"rev-vdW-DF2": 0.43, "r²SCAN+rVV10": 0.53, "optB88-vdW": 0.39, "RPBE": 1.07, "range": "0.68 eV, 112% of their mean size (0.14 eV without RPBE)", "signs": "agree"}, "reaction_energy_eV": {"rev-vdW-DF2": -0.49, "r²SCAN+rVV10": -0.4, "optB88-vdW": -0.42, "RPBE": -0.12, "range": "0.37 eV, 103% of their mean size (0.09 eV without RPBE)", "signs": "agree"}, "rates": {"about": "By transition-state theory, at kT/h over the highest in free energy of the top and the two sides, with no tunnelling, diffusion or count of equivalent paths. Where two fragments meet, a constant is per site, and is to be multiplied by both coverages. The adsorbate's atoms vibrate harmonically on a rigid slab, with imaginary modes and those under 50 cm⁻¹ raised to that, which understates the entropy of what is loosely bound.", "°C": [200, 300, 400], "forward": {"rev-vdW-DF2_zero_point_change_to_the_top_eV": -0.03, "rev-vdW-DF2_prefactor_over_the_top_at_300_°C_per_s": "7.9e+11", "log10_rate_constant_per_s": {"rev-vdW-DF2": [5.0, 6.2, 7.1], "r²SCAN+rVV10": [3.6, 5.1, 6.1], "optB88-vdW": [4.5, 5.8, 6.7], "RPBE": [2.1, 3.9, 5.1], "range": [2.9, 2.3, 2.0], "range_without_RPBE": [1.4, 1.1, 1.0]}}, "backward": {"rev-vdW-DF2_zero_point_change_to_the_top_eV": 0.0, "rev-vdW-DF2_prefactor_over_the_top_at_300_°C_per_s": "1.6e+12", "log10_rate_constant_per_s": {"rev-vdW-DF2": [-0.3, 1.9, 3.4], "r²SCAN+rVV10": [-0.7, 1.5, 3.1], "optB88-vdW": [-0.1, 2.1, 3.6], "RPBE": [0.8, 2.8, 4.2], "range": [1.5, 1.3, 1.1], "range_without_RPBE": [0.6, 0.6, 0.5]}}, "from_the_gas": {"about": "Of an ideal gas that is trapped at every collision, and then either leaves or takes this step, on 15 sites a nm².", "collisions_per_site_and_s_at_10_Pa": [7400.0, 6700.0, 6200.0], "log10_chance_per_collision": {"rev-vdW-DF2": [-8.6, -7.6, -6.9], "r²SCAN+rVV10": [-9.7, -8.5, -7.7], "optB88-vdW": [-8.1, -7.2, -6.6], "RPBE": [-15.4, -13.2, -11.7], "range": [7.3, 6.0, 5.1], "range_without_RPBE": [1.6, 1.3, 1.1]}}}, "in_rev-vdW-DF2": {"apart": {"SiClF3*": "no bond to the slab", "Cl*": "Cl to 1 Si and 1 Ti", "SiF3*": "Si to 1 Si and 1 Ti"}, "along_the_path": {"before": {"eV_against_the_top_on_the_structures_mesh": -0.68, "parting_Si2–Cl5_Å": 2.01, "bonded": "no bond to the slab"}, "top": {"eV_against_the_top_on_the_structures_mesh": 0.0, "parting_Si2–Cl5_Å": 2.28, "bonded": "Si to 1 Si; Cl to 1 Ti"}, "after": {"eV_against_the_top_on_the_structures_mesh": -0.76, "parting_Si2–Cl5_Å": 3.72, "bonded": "Si to 1 Si; Cl to 1 Si and 1 Ti"}}, "at_the_top": {"bonds_to_the_slab_Å": {"Si2–Si(s)": [2.56], "Cl5–Ti(s)": [2.64]}, "own_bonds_Å": {"F1–Si2": 1.62, "Si2–F3": 1.61, "Si2–F4": 1.61, "Si2–Cl5": 2.28}, "bader_charge_e": -0.43, "bader_charges_e": {"F1": -0.85, "Si2": 2.8, "F3": -0.84, "F4": -0.85, "Cl5": -0.69}, "work_function_eV": {"clean": 4.68, "with_it": 5.46}, "d_band_centre_of_the_bonded_atoms_when_clean_eV": 1.13, "largest_move_of_a_slab_atom_Å": 0.22, "wavenumbers_cm-1": "76i 11 37 66 73 112 165 188 249 280 347 409 741 832 877", "structure_Å": "F1 0.00 0.00 2.79; Si2 0.12 1.60 2.58; F3 0.68 1.96 4.04; F4 -1.30 2.36 2.61; Cl5 1.82 2.87 1.74; Si(s) -0.14 1.12 0.08; Ti(s) 1.48 2.97 -0.88"}}, "notes": ["SiClF3* is taken as it lands from the gas, with no full bond from its Si to the slab. A form with one may be much lower, and may be the one in which it lands on another face.", "In RPBE the reactant lies above the free molecule at this structure, so that method's rates here mean little."], "run_times": ["a search for a fragment's poses with the learned potential PET-MAD (77 atoms): 444 s on 16 vCPUs (AMD EPYC).", "a search for a step's saddles with the learned potential PET-MAD (77 atoms): 1,851 s on 16 vCPUs (AMD EPYC).", "rev-vdW-DF2 search for a saddle and its ends in our DFT code, with the learned potential PET-MAD choosing the steps, 2 runs (77 atoms): 501 to 1,283 s each on 16 vCPUs (AMD EPYC).", "rev-vdW-DF2 relaxation of a slab in our DFT code (72 atoms): 25 s on 16 vCPUs (AMD EPYC).", "rev-vdW-DF2 single point on a slab in our DFT code, with a search for lower electronic states, 3 runs (72 to 77 atoms): 14 to 344 s each on 16 vCPUs (AMD EPYC).", "r²SCAN+rVV10 single point on a slab in our DFT code, with a search for lower electronic states, 2 runs (72 to 77 atoms): 85 to 174 s each on 16 vCPUs (AMD EPYC).", "optB88-vdW single point on a slab in our DFT code, with a search for lower electronic states, 2 runs (72 to 77 atoms): 27 to 47 s each on 16 vCPUs (AMD EPYC).", "RPBE single point on a slab in our DFT code, with a search for lower electronic states, 2 runs (72 to 77 atoms): 19 to 46 s each on 16 vCPUs (AMD EPYC).", "searches for saddles and their ends with a learned potential, and not DFT (77 atoms): 26 s on one shared H100.", "rev-vdW-DF2 force constants of an adsorbate by finite differences in our DFT code (77 atoms): 448 s on 16 vCPUs (AMD EPYC)."]}